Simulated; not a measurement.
{"formula": "Ca4Bi2O", "space_group": "I4/mmm", "property": "point defect", "of": {"defect": "Bi on O's site"}, "method": {"name": "HSE06 supercell at one k-point, with the atoms held where r²SCAN+rVV10 left them after a search in PBEsol, and corrected for its size", "program": "VASP 6.6.1, with our DFT code for the band gap and the permittivities, and pydefect 0.10.1 for the correction", "known_error": "This sort of defect wasn't checked systematically, but donors' levels deeper than 0.1 eV were 0.3 eV from measured ones on average, and anion vacancies' 0.5 eV."}, "notes": ["Charges from +3 to −1 were calculated, in a supercell of 49 atoms whose images lie 10.5 Å apart. There, at one mean-value k-point, away from Γ, VASP relaxed 14 defect structures with PBEsol, and then, with r²SCAN+rVV10, the best at each charge that the defect held. A relaxation stops, often at its first step in the second functional, once it is predicted to gain under 4 meV more in the first or 8 meV in the second, and that gain is counted. One that runs out of steps may have up to 50 meV left. The size correction (after Kumagai and Oba) uses a static permittivity of 18 to 44 by axis.", "The remaining notes are on the crystal's structure and ground state.", "Without spin–orbit coupling, the gap in r²SCAN+rVV10 of a compound of Pb, Bi or Po can be far wider than the real one, as it is in PbTe and Bi₂Te₃.", "With spin–orbit coupling a gap in r²SCAN+rVV10 is usually too narrow, so it needn't be nearer the real one than the gap without."], "caution": "Some of these results are doubtful; see the notes after them.", "structure": {"cell": {"a": 4.715, "c": 16.432}, "sites": [["Ca", "4c", 0, 0.5, 0], ["Ca", "4e", 0, 0, 0.1632], ["Bi", "4e", 0, 0, 0.3594], ["O", "2a", 0, 0, 0]], "relaxed_in": "r²SCAN+rVV10", "starting_structure": "a calculated one from the Materials Project"}, "values": {"host_band_gap_eV": 1.43, "stable_charges": null, "transition_levels": [{"charges": "+3/0", "above_valence_band_eV": null, "below_conduction_band_eV": null}, {"charges": "0/-1", "above_valence_band_eV": 1.02, "below_conduction_band_eV": 0.4}]}, "ground_state": {"method": "r²SCAN+rVV10", "program": "our DFT code", "energy_above_hull_meV_per_atom": 0, "magnetic_order": "none"}, "notes_on_the_results": {"notes": ["VASP then ran HSE06 on five of the defect's structures and on the perfect cell, with the atoms held. Those are the states that were stable in r²SCAN or might become so, and the hybrid hasn't tested any other charge. The valence-band top is the perfect cell's highest level, moved by r²SCAN's step from its k-point to the true top, and the gap of 1.4 eV is HSE06's by our DFT code. These values leave out spin–orbit coupling, which narrows the ground state's gap by 0.52 eV.", "The study in r²SCAN has these doubts. The closed shell at a charge of +1 came out unstable beside a stable open one, from whose structure it wasn't started. So a lower form or spin of it may have been missed, and its energy and levels aren't settled. That charge may be the lowest in mid-gap, so the energy there isn't settled. The hybrid ran only on its structures, so a level beside a charge of +1 isn't settled here either.", "As the Fermi level rises through the gap, the defect's charge seems to go from +3 to 0, then −1. (+3/0) isn't settled, and came out 0.55 eV above the valence-band top and 0.88 eV below the conduction-band bottom. It takes more than one electron at once (negative U), and there the charge +2 lies 0.06 eV higher and +1 lies 0.24 eV higher. (0/−1) lies 1.02 eV above the valence-band top and 0.40 eV below the conduction-band bottom.", "Counting from the valence-band top, the study from r²SCAN+rVV10's energies, in the same gap, has (+3/0) at 0.51 eV; (0/−1) at 1.04 eV. Not all of that study's levels are settled.", "At a charge of −1, it has 2 Bi at 2.89 to 3.46 Å and 6 Ca at 2.95 to 3.52 Å, where O had 6 Ca at 2.36 to 2.68 Å (of which 3 Ca are now 4.86 to 5.95 Å away), and lies 3.6 Å off the site, and one Bi atom has moved 1.5 Å away from the defect's site. At a charge of 0, with one unpaired electron and 74% of the atoms' spin on six Ca and one Bi, it has 2 Bi at 2.90 to 3.42 Å and 5 Ca at 2.94 to 3.44 Å, where O had 6 Ca at 2.36 to 2.68 Å (of which 3 Ca are now 4.77 to 5.91 Å away), and lies 3.5 Å off the site, and one Bi atom has moved 1.5 Å away from the defect's site. At a charge of +3, it has 5 Ca at 3.00 to 3.52 Å and 2 Bi at 3.06 to 3.10 Å, where O had 6 Ca at 2.36 to 2.68 Å (of which 1 Ca is now 5.07 Å away), and lies 2.2 Å off the site, and one Ca atom has moved 2.4 Å away from the defect's site.", "At a charge of −1, 0 and +3 it has moved so far that it is really an interstitial beside a vacancy. Only the nearest neighbours are listed, so longer bonds may be left out."]}, "run_times": {"this_property": ["Our DFT code, r²SCAN single point, 2 runs (7 atoms): 5 s (75 k-points) and 6 s (243 k-points) on 4 vCPUs (AMD EPYC).", "Our DFT code, r²SCAN single point with band energies, 4 runs (7 atoms): from 5 s (75 k-points, bands at 12 k-points) to 8 s (75 k-points, bands at 39 k-points) on 4 vCPUs (AMD EPYC), summing to 25 s.", "Our DFT code, HSE06 single point with band energies (7 atoms, 147 k-points, bands at 3 k-points): 61 s on 16 vCPUs (AMD EPYC).", "Our DFT code, r²SCAN DFPT Γ-point phonons, permittivity and Born charges with their ground state (7 atoms, 147 k-points, 1,176-point k-mesh for the density and further k-points of its own for the field's response): 82 s on 16 vCPUs (AMD EPYC).", "Our DFT code, r²SCAN DFPT Γ-point phonons with their ground state (7 atoms, 512 k-points): 41 s on 16 vCPUs (AMD EPYC).", "pydefect, finite-size charge corrections, 19 runs: 2 to 4 s each on 4 vCPUs, summing to 51 s.", "Its runs, timed or not, include those on the perfect crystal, and the semilocal search for the defect's structures."]}}